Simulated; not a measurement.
{"material": "amorphous Fe₆₃Co₁₉B₁₈", "nominal_atomic_percent": {"B": 18.0, "Co": 19.0, "Fe": 63.0}, "how_its_cells_were_made": "The learned potential PET-OMat-S 1.0 cooled 4 melts of about 100 atoms (starting temperature 2600 to 2800 K) at 72 to 77 K/ps, with its pressure corrected to DFT's, to 45% of their starting temperature, and then to 300 K in a few ps. VASP, in r²SCAN at one k-point, with collinear spin from a ferromagnetic start, then relaxed each glass's atoms and volume at 0 K. So fast a quench leaves more disorder than a real glass has, and the composition may really crystallise or unmix.", "cell": "Number 2 of 4. One cell's values scatter about the glass's.", "atoms_in_the_cell": {"B": 18, "Co": 20, "Fe": 64}, "structure": {"method": "A learned potential's quench, relaxed in r²SCAN by VASP.", "cubic_cell_side_angstrom": 10.246, "positions_angstrom": {"B": [[5.04, 9.65, 2.25], [7.32, 1.23, 2.82], [9.08, 8.16, 6.14], [9.42, 5.42, 4.56], [7.36, 3.25, 4.96], [1.73, 2.47, 5.64], [6.77, 9.04, 9.82], [3.36, 3.12, 6.63], [7.94, 2.22, 1.49], [6.74, 6.91, 4.17], [9.74, 5.18, 7.97], [2.01, 7.92, 3.04], [4.96, 9.8, 7.78], [0.82, 2.15, 9.89], [1.87, 5.8, 5.65], [10.13, 8.07, 9.78], [8.61, 1.31, 8.31], [2.28, 0.55, 1.79]], "Co": [[8.41, 8.61, 0.78], [2.31, 7.35, 6.94], [0.36, 0.53, 8.53], [4.24, 7.0, 0.2], [8.63, 9.52, 9.02], [5.87, 8.26, 1.19], [4.04, 3.62, 2.6], [8.55, 10.17, 6.8], [9.61, 3.43, 0.76], [0.16, 1.6, 4.21], [6.4, 4.62, 6.13], [2.77, 9.85, 7.71], [10.24, 6.35, 6.24], [2.5, 2.62, 0.86], [5.41, 7.04, 5.86], [7.7, 6.86, 2.17], [0.63, 9.62, 0.67], [0.59, 1.7, 1.78], [3.0, 5.94, 8.85], [9.36, 9.61, 4.58]], "Fe": [[5.55, 4.61, 10.02], [4.26, 7.87, 8.13], [6.61, 8.54, 7.73], [7.85, 1.27, 4.75], [9.15, 1.14, 0.1], [7.23, 9.2, 3.02], [7.32, 2.67, 9.73], [7.5, 5.01, 3.9], [9.65, 3.11, 8.58], [5.75, 6.05, 8.01], [1.8, 2.07, 7.74], [7.72, 4.75, 8.5], [2.41, 1.92, 3.53], [3.86, 5.22, 6.63], [1.15, 4.38, 9.75], [7.75, 6.47, 6.18], [10.06, 7.95, 2.31], [2.87, 4.21, 4.68], [3.12, 8.84, 1.46], [1.02, 8.22, 4.95], [0.37, 8.7, 7.44], [4.23, 1.18, 1.89], [1.51, 4.2, 2.34], [8.72, 7.24, 8.24], [3.45, 1.26, 5.61], [1.08, 6.17, 3.74], [6.9, 6.73, 10.02], [1.47, 6.68, 0.98], [5.02, 5.3, 4.25], [4.3, 9.14, 5.88], [3.35, 4.81, 0.7], [9.07, 0.29, 2.38], [1.33, 0.2, 5.88], [4.9, 2.24, 10.18], [5.2, 2.85, 5.24], [3.31, 9.69, 3.71], [6.59, 0.64, 8.7], [3.2, 7.08, 4.74], [0.55, 3.96, 4.71], [5.54, 3.36, 7.91], [8.84, 7.29, 4.22], [8.82, 3.04, 3.27], [6.25, 3.01, 2.76], [1.07, 9.87, 3.15], [7.02, 8.81, 5.32], [7.5, 2.45, 6.97], [9.89, 2.02, 6.41], [0.8, 6.56, 8.64], [1.35, 4.33, 7.07], [9.57, 5.34, 2.42], [3.3, 6.17, 2.61], [2.14, 8.4, 9.47], [6.04, 0.6, 6.32], [5.64, 5.71, 1.97], [5.12, 7.99, 3.54], [6.61, 0.53, 1.02], [4.67, 9.71, 9.87], [4.2, 1.43, 7.91], [3.33, 3.63, 8.79], [8.9, 4.24, 6.23], [2.52, 0.67, 9.91], [7.59, 4.47, 1.2], [5.5, 0.6, 3.94], [9.34, 6.02, 0.1]]}}, "density": {"method": "The volume that VASP's r²SCAN gave after the learned potential's quench.", "known_error": "Against 31 measured amorphous metals it was 3% high on average, and its root-mean-square error in a change was 9%.", "g_per_cm3": 7.64}}